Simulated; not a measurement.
{"formula": "Sn4As3", "space_group": "R-3m", "property": "the optical frequencies, with the atoms that move in each", "method": {"name": "lattice dynamics at Γ, starting from the crystal as relaxed in r²SCAN+D4", "program": "our DFT code", "run_in": "r²SCAN+D4", "as_run": ["Our DFT code calculated the vibrations at Γ from displacements in r²SCAN+D4, for the relaxed crystal."], "in_general": "The harmonic frequencies at the zone centre of the primitive cell are calculated in the ground state's own method and magnetic order, for a metal or an insulator. They leave out the longitudinal shift, anharmonicity and the rest of the zone, so they can't show that a crystal is stable. Against 15 or more crystals' measurements, r²SCAN's and HSE06's highest frequency was typically 2 or 3% off, more if soft. Our DFT code gives the force constants, or VASP the forces on displaced atoms, from which our own scripts take them. The scripts impose the crystal's symmetry and the acoustic sum rule, and find the modes."}, "notes": ["Our DFT code calculated the vibrations at Γ from displacements in r²SCAN+D4, for the relaxed crystal."], "structure": {"cell": {"a": 4.093, "c": 36.153}, "sites": [["Sn", "6c", 0, 0, 0.1355], ["Sn", "6c", 0, 0, 0.2891], ["As", "3a", 0, 0, 0], ["As", "6c", 0, 0, 0.4297]], "relaxed_in": "r²SCAN+D4", "starting_structure": "a calculated one from the Materials Project"}, "values": {"lowest_optical_vibration_at_Γ_in_cm⁻¹": 46, "highest_vibration_at_Γ_without_the_longitudinal_shift_in_cm⁻¹": 173}, "notes_on_the_results": {"notes": ["Optical vibrations at Γ in cm⁻¹, each with the element that has the largest share of its kinetic energy: 46 (×2, 79% Sn), 56 (×2, 74% Sn), 73 (71% Sn), 85 (64% Sn), 85 (×2, 92% Sn), 115 (×2, 75% As), 118 (73% As), 136 (81% Sn), 144 (×2, 66% As), 159 (×2, 73% As), 163 (55% Sn), 173 (65% As).", "Each element's frequency in cm⁻¹, if one of its atoms moved in every primitive cell, all in step, with the other atoms held, as a root mean square over sites and directions: Sn 95 and As 123. The root mean square of all the frequencies at Γ, with the three acoustic ones as zero, is 108 cm⁻¹."]}, "run_times": {"this_calculation": ["Our DFT code, r²SCAN+D4 finite-difference Γ-point phonons with their ground state (7 atoms, 675 k-points): 90 s on 16 vCPUs (AMD EPYC)."]}}